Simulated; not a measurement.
{"formula": "Ba5Yb8Zn4O21", "space_group": "I4/m", "property": "lattice thermal conductivity", "of": {"temperature_K": 300}, "method": {"name": "the phonons' Boltzmann equation with three-phonon, four-phonon and isotope scattering but none by spins, and wave-like tunnelling between branches, on forces from r²SCAN", "program": "The DFT code, phono3py 4.13 and FourPhonon 1.3, with our own scripts for the force constants", "known_error": "Our test against measurement left out runs that failed such a check."}, "notes": ["The forces are those of the antiferromagnetic state that was calculated, at 0 K. Heat that the spins carry is left out, and so is their scattering of phonons. That scattering would lower the lattice's part, above all where the spins are disordered. In our test at 300 K, MnF₂, MnO and MnTe, and NiO and Fe₂O₃ with a U, came out at 0.7 to 1.4 times their measured conductivities, but Cr₂O₃ at 3.4 times.", "An element's sites are numbered in the order in which the structure lists them.", "Wavevectors q are in the reciprocal axes of the conventional cell.", "The values leave out spin–orbit coupling.", "The remaining notes are on the crystal's structure and ground state.", "r²SCAN binds trivalent Yb too weakly, by about 0.6 eV for each Yb atom beyond its usual error, and divalent YbCl₂ by 0.4, in our tests against measurement. It also puts Yb's filled 4f levels too high, which narrows the gap of a compound of divalent Yb or closes it.", "Beside the open 4f shell of trivalent Ce, Eu or Yb, the gap in r²SCAN usually opens at the 4f levels, and was 4 to 8 times too narrow in our tests on five oxides.", "r²SCAN can choose the wrong magnetic order, or give one to a crystal that really has none."], "caution": "Some of these results are doubtful; see the notes after them.", "values": {"conductivity_W_per_m_K": null}, "structure": {"cell": {"a": 13.624, "c": 5.646}, "sites": [["Ba", "2a", 0, 0, 0], ["Ba", "8h", 0.1403, 0.4644, 0], ["Yb", "8h", 0.1678, 0.7513, 0], ["Yb", "8h", 0.3584, 0.5883, 0], ["Zn", "8h", 0.0411, 0.2497, 0], ["O", "2b", 0, 0, 0.5], ["O", "8h", 0.0383, 0.6294, 0], ["O", "16i", 0.0481, 0.8223, 0.2502], ["O", "16i", 0.1481, 0.2572, 0.2486]], "relaxed_in": "r²SCAN", "starting_structure": "a measured one from the Crystallography Open Database"}, "ground_state": {"method": "r²SCAN", "program": "dft", "energy_above_hull_meV_per_atom": 0, "magnetic_order": "antiferromagnetic", "kind_of_order_is_decided_in_this_method": false}, "notes_on_the_results": {"notes": ["The conductivity isn't settled, since the mesh of phonons is too coarse for it.", "The solution itself came to 3.88 W/(m K), as a mean over directions. That and the figures below may be far off, and count as no values. The force constants were fitted to the forces in 38 randomly displaced supercells, with Born charges found by perturbation theory with PBEsol+U, on the crystal as relaxed in that, with a U of 5.4 eV on Yb.", "By direction, the solution came to 3.56 W/(m K) in the plane of a and b, and 4.52 along c.", "The heat capacity is 2.56 MJ/(m³ K). In displacements as large as classical thermal motion's, the cubic forces are 15% of the harmonic ones. The strongest bonds set that figure, which says little of a loosely held atom. Over all the modes, most of which carry little heat, the phonons' widths are on average 2.9% of their frequencies. Four-phonon collisions make 5% of the scattering of those that carry the heat.", "Half of the heat is carried by phonons below 46 cm⁻¹, and nine tenths below 127, in a spectrum that reaches 595. Half is carried by free paths of over 54 nm, in modes that hold 0.41% of the heat capacity. Half is carried by phonons that are faster than 2.8 km/s, and half by those that live longer than 18 ps. These medians follow whichever modes still carry the heat, so more scattering can raise them.", "By frequency, in steps of 25 cm⁻¹ from zero, the shares of the heat are 11, 46, 26, 4, 3, 2, 1, 1, 1 and 1%, with 5% above 250. By branch, counted from the lowest at each wavevector, the first 6 carry 20, 28, 27, 5, 2 and 1%, and the other 108 together 17%.", "These are the 8 modes with the largest shares of the heat on this mesh of 126 wavevectors, each with its number of equivalent wavevectors, its frequency, speed and lifetime, and their joint share: branch 3 at q = (1/3, 0, 0), ×4, 43 cm⁻¹, 5.0 km/s, 36 ps, 12.4%; branch 2 at q = (1/3, 0, 1/7), ×8, 38 cm⁻¹, 3.1 km/s, 33 ps, 7.5%; branch 3 at q = (0, 0, 1/7), ×2, 49 cm⁻¹, 5.5 km/s, 29 ps, 6.3%; branch 3 at q = (1/3, 0, 1/7), ×8, 57 cm⁻¹, 4.5 km/s, 12 ps, 5.8%; branch 2 at q = (1/3, 1/3, 0), ×4, 34 cm⁻¹, 2.8 km/s, 44 ps, 4.2%; branch 1 at q = (1/3, 0, 0), ×4, 19 cm⁻¹, 2.3 km/s, 50 ps, 3.9%; branch 1 at q = (1/3, 1/3, 1/7), ×8, 39 cm⁻¹, 2.7 km/s, 24 ps, 3.7%; branch 2 at q = (1/3, 0, 0), ×4, 22 cm⁻¹, 2.8 km/s, 34 ps, 3.6%. The modes nearest Γ also stand for the longer waves that the mesh misses, so their shares, and those of the lowest frequencies, depend on the mesh.", "It would be 4% higher without four-phonon scattering, the same with one isotope of each element, and the same by relaxation times, which treat every collision as resisting the flow. Tunnelling between modes gives 14% of it, or 0.56 W/(m K), which is left out of the shares of the heat above. Our own correction for the longest sound waves, which phono3py's mesh samples poorly, gives 19% of the conductivity. In grains of 100 nm, whose walls scatter every phonon, it is 2.55 W/(m K), or 66% as much. That includes 0.56 W/(m K) of tunnelling, which was calculated again with the walls' scattering added to the modes' widths. Of the heat in those grains, tunnelling aside, half is carried below 56 cm⁻¹ and nine tenths below 209, and the lowest three branches carry 63%. With tunnelling, the conductivity within such a grain is 2.23 W/(m K) along a, 2.23 along b and 3.20 along c. Tunnelling isn't calculated again for the mean values without four-phonon scattering and with one isotope of each element, but is held at 0.56 W/(m K).", "By the fitted force constants, the lowest optical mode at Γ is 65 cm⁻¹, moving the atoms mostly along c, with 82% of its kinetic energy on Yb (58% on Yb1 and 24% on Yb2) and 11% on O; and the lowest mode of the waves that double the cell, at q = (1/2, 1/2, 0), is 35 cm⁻¹, moving the atoms mostly along c, with 59% of its kinetic energy on Yb (32% on Yb2 and 27% on Yb1), 18% on Ba (11% on Ba2) and 13% on O. Under 40 cm⁻¹ the fit can be off by tens of cm⁻¹, and can hide a weak instability. A mode can be low because its atoms are heavy, so these shares needn't show which atom is held most loosely.", "Its stability wasn't tested further by a spectrum from frozen waves.", "The remaining notes are on the crystal's structure and ground state.", "The magnetic order is undecided, since the lowest states are too close to rank with confidence."]}, "run_times": {"this_property": ["Drawing of randomly displaced supercells: 2 s on 4 vCPUs (AMD EPYC).", "r²SCAN single point, 42 runs (spin-polarised): from 78 s (114 atoms, 4 k-points) to 12 min (190 atoms, 6 k-points) on 16 vCPUs, summing to 3.0 h.", "PBEsol+U single point, 3 runs (38 atoms, spin-polarised): from 1.7 min (24 k-points) to 5.3 min (81 k-points) on 16 vCPUs, summing to 9.4 min.", "PBEsol+U search for the lowest filling of the orbitals (38 atoms, 3×3×3 k-mesh, spin-polarised, light settings): 3.2 min on 16 vCPUs (AMD EPYC).", "PBEsol+U relaxation (38 atoms, 24 k-points, spin-polarised, 8 steps): 5.6 min on 16 vCPUs (AMD EPYC).", "PBEsol+U single point with band energies, 2 runs (38 atoms, 81 k-points, spin-polarised): 5.6 min (bands at 36 k-points) and 7.2 min (bands at 68 k-points) on 16 vCPUs (Intel Xeon).", "PBEsol+U DFPT permittivity and Born charges with their ground state (38 atoms, 48 k-points, 96-point k-mesh for the field's response in a reduced basis, spin-polarised): 28 min on 32 vCPUs (Intel Xeon).", "phono3py and FourPhonon, phonon Boltzmann transport with three-phonon scattering and randomly sampled four-phonon processes, after a fit of force constants to given forces (38 atoms, 126 three-phonon q-points): 4.6 min on 16 vCPUs (AMD EPYC).", "Together these used 73 vCPU-hours."]}}